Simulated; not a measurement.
{"formula": "ScHfZnAl", "space_group": "F-43m", "property": "Bader charges", "method": {"name": "r²SCAN, with Bader's analysis of the density", "program": "our DFT code", "known_error": "In our tests on over 100 crystals, our DFT code's and VASP's mean charges of an element differed by 0.01 e in the median, and by about 0.3 e at most, in perchlorates, where our DFT code's match a calculation with all the electrons."}, "notes": ["A Bader charge is not an oxidation state: in a salt it's usually smaller, and in an alloy it also counts how the atoms share the space.", "Our own script averages the atoms' charges, and gives any maximum of the density on a bond between two like atoms of a non-metal or metalloid to those atoms.", "Electrons between the atoms, as in an electride, count as an atom's unless the density has a maximum there.", "The values leave out spin–orbit coupling."], "structure": {"cell": {"a": 6.652}, "sites": [["Sc", "4a", 0, 0, 0], ["Hf", "4b", 0.5, 0.5, 0.5], ["Zn", "4c", 0.25, 0.25, 0.25], ["Al", "4d", 0.75, 0.75, 0.75]], "relaxed_in": "r²SCAN", "starting_structure": "a calculated one from the Alexandria database"}, "values": {"mean_charges_e": {"Sc": 1.37, "Hf": 0.75, "Zn": -0.98, "Al": -1.13}, "mean_basin_volumes_Å3": {"Sc": 11.8, "Hf": 19.1, "Zn": 20.0, "Al": 22.7}}, "ground_state": {"method": "r²SCAN", "program": "our DFT code", "energy_above_hull_meV_per_atom": 107, "magnetic_order": "none"}, "run_times": {"this_property": ["Our DFT code, r²SCAN single point with Bader charges (4 atoms, 14×14×14 k-mesh): 17 s on 4 vCPUs (Intel Xeon)."]}}